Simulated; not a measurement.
{"formula": "Ti4CrBi2", "space_group": "I4/mcm", "property": "electric field gradients and quadrupole couplings", "method": {"name": "r²SCAN", "program": "dft", "known_error": "In our tests on 74 crystals, none a known magnet or with a U, 83 quadrupole couplings lay typically 10% from the measured ones, but small ones can be far off, and in four salts with nearly degenerate d orbitals Fe's Mössbauer splittings were mostly 1.6 to 3 times too large."}, "notes": ["The gradients are for atoms at rest. Vzz is the tensor's principal value of largest size. A coupling is the size of eQVzz/h, for the isotope's tabulated quadrupole moment Q (Stone, IAEA, INDC(NDS)-0833, 2021, and for Bi arXiv:2503.19488). The gradients are calculated with harder PAW data than usual, which can change the gradients at elements other than Bi by about a tenth.", "Spin–orbit coupling is left out, which can move the gradients at and beside Bi. In our tests it moved some heavy elements' by next to nothing, and Bi's in Bi₂Se₃ by over half.", "The gradients are those of the magnetic state, whose order, uneven filling of the orbitals or slight distortion can give a site a gradient or an asymmetry that the structure's symmetry forbids. Where it makes a site's atoms differ, the largest is given. An NQR line leaves out the hyperfine field of that order, which would split it.", "The remaining notes are on the crystal's structure and ground state.", "r²SCAN can give a metal moments that are too large, or that the real one lacks, and can choose the wrong order."], "caution": "Some of these results are doubtful; see the notes after them.", "values": {"sites": {"Ti": {"Vzz_1e21_V_per_m2": 1.79, "asymmetry": 0.29, "isotope": "49Ti", "quadrupole_coupling_size_MHz": 10.7, "highest_NQR_line_MHz": 2.27}, "Cr": {"Vzz_1e21_V_per_m2": -2.44, "asymmetry": 0.0, "isotope": "53Cr", "quadrupole_coupling_size_MHz": 8.85, "highest_NQR_line_MHz": 4.43}, "Bi": {"Vzz_1e21_V_per_m2": 26.7, "asymmetry": 0.48, "Vzz_axis": "along c", "isotope": "209Bi", "quadrupole_coupling_size_MHz": 272, "highest_NQR_line_MHz": 44.5}}}, "structure": {"cell": {"a": 10.515, "c": 5.113}, "sites": [["Ti", "16k", 0.079, 0.1925, 0], ["Cr", "4a", 0, 0, 0.25], ["Bi", "8h", 0.1416, 0.6416, 0]], "relaxed_in": "r²SCAN", "starting_structure": "a calculated one from the Materials Project"}, "ground_state": {"method": "r²SCAN", "program": "dft", "energy_above_hull_meV_per_atom": 0, "magnetic_order": "ferrimagnetic"}, "notes_on_the_results": {"notes": ["By Löwdin's projections, Bi's p orbital along the axis of Vzz holds 1.27 electrons, and the two across it 1.29 each on average. These counts move charge from anions to cations, so they compare only between sites with like neighbours, and to about 0.03 electron. In our tests an imbalance of under 0.2 electron followed the gradient poorly.", "At Ti and Cr, a coarser mesh of k-points may change the gradient by up to a quarter, or by 0.04 × 10²¹ V/m² where it is small."]}, "run_times": {"this_property": ["r²SCAN single point with electric field gradients, 2 runs (14 atoms, spin-polarised, 800 eV cutoff): 92 s (320 k-points) and 2.0 min (648 k-points) on 16 vCPUs (AMD EPYC).", "r²SCAN single point (14 atoms, 320 k-points, spin-polarised): 74 s on 16 vCPUs (AMD EPYC).", "Together these used 76 vCPU-minutes."]}}